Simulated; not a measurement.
{"formula": "K2ReO3", "space_group": "P6_3/mcm", "property": "refractive index and optical absorption", "method": {"name": "r²SCAN by independent particles, moved to HSE06's gap, without excitons, local fields, phonons or spin–orbit coupling", "program": "dft", "known_error": "In our tests on 54 crystals with direct gaps over 1.2 eV, it missed the refractive index measured below the gap by 3% on average, while Abbe numbers were about a quarter too high, and absorption near the edge was often only half the measured."}, "notes": ["If p, d or f levels of Re form a band edge, spin–orbit coupling mixes them, which can brighten a weak or forbidden transition, though not one that parity forbids, and can shrink the spread between polarisations.", "The onsets share the error of HSE06's gap. In our tests on 25 oxides of early transition metals to which it gave 2 to 4 eV, HSE06 missed the measured gap, mostly an edge of absorption, by 0.4 eV on average, and was usually too wide.", "The remaining notes are on the crystal's structure and ground state.", "The gap in r²SCAN is typically 20 to 30% too narrow, by our tests.", "With spin–orbit coupling a gap in r²SCAN is usually too narrow, so it needn't be nearer the real one than the gap without."], "caution": "Some of these results are doubtful; see the notes after them.", "structure": {"cell": {"a": 6.09, "c": 13.394}, "sites": [["K", "4c", "1/3", "2/3", 0.25], ["K", "4d", "1/3", "2/3", 0], ["Re", "4e", 0, 0, 0.1628], ["O", "12k", 0.2879, 0, 0.1281]], "relaxed_in": "r²SCAN", "starting_structure": "a guess, made by putting other elements into another crystal's structure, and relaxing or resizing it with learned potentials"}, "values": {"refractive_index_at_long_wavelengths": 2.01, "electronic_permittivity": 4.02, "refractive_index_at_589_nm": 2.12, "refractive_index_at_589_nm_by_polarisation": {"across c": 1.93, "along c": 2.46}, "birefringence_at_long_wavelengths": 0.347, "birefringence_at_589_nm": 0.532, "abbe_number": 9.3, "onset_of_direct_absorption_at_1_per_μm_eV": 3.39, "onset_above_band_gap_eV": 0.07, "onset_of_direct_absorption_at_10_per_μm_eV": 3.4, "direct_absorption_at_589_nm_per_μm": 0, "efficiency_of_an_ideal_solar_cell_0.5_μm_thick_by_direct_absorption_percent": 1.7}, "ground_state": {"method": "r²SCAN", "program": "dft", "energy_above_hull_meV_per_atom": 0, "magnetic_order": "none"}, "notes_on_the_results": {"notes": ["Every transition is moved up by 0.77 eV, which makes the least direct gap 3.39 eV, as in HSE06. The band gap in HSE06 is 3.32 eV, and without phonons nothing is absorbed between the two.", "The transition across r²SCAN's least direct gap, at M, is weak: its Kane energy 2|p|²/m is 0.58 eV, as a mean over polarisations (0.00 across c and 1.8 along c). That is summed over the 2 transitions within about 0.03 eV of the lowest. The first transition at that point whose mean Kane energy is 1 eV or more lies 1.38 eV higher. But absorption is strong just above that gap, so the transition across the least direct gap doesn't describe the edge.", "Some polarisation reaches 1 per μm at 3.39 eV, and at 3.58 eV all of them do, a spread of 0.19 eV. By axis, it is first reached at 3.58 eV across c and 3.39 eV along c.", "Up to 10 eV, the mean ε₂, smoothed by 0.1 eV, has 7 peaks, of which the lowest in energy and the most prominent are 10 at 3.6 eV, 3.0 at 5.4 eV, 10 at 6.6 eV and 5.7 at 9.3 eV.", "Spin–orbit coupling, which is left out, narrows the least direct gap by 0.29 eV, and may move the onsets by as much."]}, "run_times": {"this_property": ["HSE06 single point with band energies (24 atoms, 32 k-points, bands at 2 k-points): 17 s on 16 vCPUs (AMD EPYC).", "r²SCAN single point with independent-particle optics (24 atoms, 75 k-points, 208 bands, k·p interpolation between the k-points): 2.6 min on 4 vCPUs (Intel Xeon).", "r²SCAN single point with independent-particle optics (24 atoms, 75 k-points, 1 k-point for the optics, 62 empty bands): 49 s on 4 vCPUs (Intel Xeon).", "Together these used 18 vCPU-minutes."]}}